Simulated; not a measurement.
{"formula": "Ba3Sn2Sb4", "space_group": "C2/m", "property": "band gap", "method": {"name": "HSE06, without phonons or spin–orbit coupling, but for the values that name the coupling", "program": "dft", "known_error": "In our tests HSE06 closed several narrow gaps, of up to 0.3 eV, and an optical one of 0.75 eV. A zero can also be false where the real crystal has a lower symmetry."}, "caution": "The crystal's structure or ground state is in some doubt; see the notes after the results.", "structure": {"cell": {"a": 16.934, "b": 4.951, "c": 8.103, "beta": 103.8}, "sites": [["Ba", "2a", 0, 0, 0], ["Ba", "4i", 0.1329, 0, 0.5608], ["Sn", "4i", 0.3389, 0, 0.9934], ["Sb", "4i", 0.2239, 0, 0.2102], ["Sb", "4i", 0.4955, 0, 0.3175]], "relaxed_in": "r²SCAN+rVV10", "starting_structure": "a calculated one from the Alexandria database"}, "values": {"band_gap_eV": 0.0, "band_gap_with_spin_orbit_eV": 0.0}, "ground_state": {"method": "r²SCAN+rVV10", "program": "dft", "energy_above_hull_meV_per_atom": 41, "band_gap_eV": 0.0, "band_gap_with_spin_orbit_eV": 0.0, "magnetic_order": "none"}, "notes_on_the_results": {"notes": ["The valence and conduction bands overlap, by at least 0.41 eV.", "When HSE06 is made self-consistent with spin–orbit coupling, any gap is still under 0.05 eV.", "The remaining notes are on the crystal's structure and ground state.", "Another structure of this formula, one built by analogy with a form of Ba₃Si₂As₄, in space group C2/c, lies 36 meV per atom below the crystal."]}, "run_times": {"this_property": ["HSE06 single point with band energies (9 atoms, 64 k-points, bands at 8 k-points): 30 s on 16 vCPUs (AMD EPYC).", "HSE06+SOC single point with band energies (9 atoms, 64 k-points, bands at 4 k-points): 3.2 min on 32 vCPUs (AMD EPYC).", "Together these used 1.8 vCPU-hours."]}}